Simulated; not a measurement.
{"property": "how strain changes a hop's barrier", "host": "zinc-blende ZnTe", "formula": "ZnTe", "defect": "an interstitial Mg", "symbol": "Mg_i", "method": "Plane-wave PAW DFT, in a supercell of 256 sites with one k-point away from Γ, Gaussian smearing of 0.01 eV and no symmetry, at 0 K and without vibrations, dispersion or spin–orbit coupling. The starts are the lowest form and the highest saddle of the lowest path for long-range travel that a search with elastic bands had found in r²SCAN, without strain and with an older build. r²SCAN relaxed the atoms to 0.005 eV/Å without strain, and to 0.01 at each strain of the series. The saddle, to twice those forces, came from a minimum-mode search that tested its curvature and order once but not its ends, and was mostly followed by relaxations across that mode and our own Newton steps along it. HSE06 and PBEsol each moved the atoms again, without strain. Each method has its own lattice and elastic constants, and its cutoff's middle is 450 eV in r²SCAN, 390 eV in HSE06 and 390 eV in PBEsol. Each relaxed cell was searched for lower electronic states. A strained one starts from the unstrained structure and magnetic order, so another form may come lower under strain. Dipoles come from the stress less the perfect supercell's, averaged over the defect's own symmetry. Charged formation energies have Kumagai and Oba's correction, with r²SCAN's static permittivity and its slope in the strain. Their dipoles take the band edge's own slope, in place of the program's estimated offset. A barrier is a plain difference of energies.", "known_error": "This kind missed its check against measurements. The main methods missed five measured migration volumes, all small, by 93% of their mean size on average. Only one was in a host with a gap, germanium, where r²SCAN has the right sign but over twice the size. No saddle's anisotropy was checked. A migration volume can depend on the supercell's size, mostly in oxides and Ge. In r²SCAN a larger supercell changed 13 of 77 migration volumes by over 10% and 0.5 Å³, with a median of 19% among those. Ten of them were among the 32 in oxides, and two among the five in Ge.", "definitions": "Strain and stress are positive in tension. The conventional cell's a lies along x and its b in the plane of x and y, and tensors are listed as xx, yy, zz, yz, xz and xy. The elastic dipole is minus the formation energy's slope in the strain, with the atoms' chemical potentials fixed. The relaxation volume is that energy's slope in the pressure, where 1 Å³ is 6.24 meV/GPa. It's the crystal's change of volume at a fixed number of sites. An atom's listed neighbours are only its nearest, and may leave out bonds that are over about a tenth longer. A charged defect's values depend on where its electrons go, and have the Fermi level tied to the valence band's top unless they name the conduction band. Where a strain splits either edge, dipoles and slopes take its mean. The barrier is the saddle's energy over the lowest form's, which needn't lie beside it, and leaves out the defect's formation. The migration dipole is the saddle's less the mean over the lowest form's orientations, and a positive migration volume means that pressure raises the barrier. Under biaxial strain the crystal is a film on the named plane with a free face, and under uniaxial stress a bar along the named direction with free sides, both by linear elasticity. Slopes are for the printed orientation under each equivalent plane or direction. The series takes at each sign the one that lowers the energy most, as if the defect could turn, and does so for the form and the saddle separately, so it gives the easiest copy of this hop, which needn't be enough for long-range travel. The barrier's slopes hold only while a strain splits the lowest form's orientations by less than kT.", "notes": ["Another form lay within 0.15 eV of the lowest, and could fall below it under strain.", "This charge needn't be the stable one at a given Fermi level."], "host_crystal": {"space_group": "F-43m", "a_b_c_Å": {"r²SCAN": [6.114, 6.114, 6.114], "HSE06": [6.146, 6.146, 6.146], "PBEsol": [6.066, 6.066, 6.066]}, "volume_per_atom_Å3": {"r²SCAN": 28.57, "HSE06": 29.02, "PBEsol": 27.9}, "bulk_modulus_GPa": {"r²SCAN": 50, "HSE06": 48, "PBEsol": 50}, "elastic_constants_in_r²SCAN_GPa": {"C11": 72, "C12": 39, "C44": 34}, "band_gap_eV": {"r²SCAN": 1.8, "HSE06": 2.16, "PBEsol": 1.24}, "gap_under_pressure_meV_per_GPa": {"r²SCAN": 101.0, "HSE06": 109.3, "PBEsol": 94.1}}, "lowest_form": {"charge": 2, "net_spin_μB": 0, "structure_in_r²SCAN": {"point_group_within_0.04_Å": "-43m", "in_words": "One Mg lies between the sites, with 4 Zn at 2.85 Å and 6 Te at 3.05 Å.", "nearest_atoms_Å": ["Mg 0.00 0.00 0.00", "Zn 1.65 -1.65 1.65", "Zn -1.65 1.65 1.65", "Zn -1.65 -1.65 -1.65", "Zn 1.65 1.65 -1.65", "Te -3.05 0.00 0.00", "Te 0.00 -3.05 0.00", "Te 3.05 0.00 0.00", "Te 0.00 3.05 0.00", "Te 0.00 0.00 3.05", "Te 0.00 0.00 -3.05"]}, "Bader_charges_and_volumes_in_r²SCAN": "Mg +1.65 e and 6.4 Å³; the perfect host's Te -0.61 e and 40.1 Å³; the perfect host's Zn +0.61 e and 17.0 Å³", "elastic_dipole_eV": {"r²SCAN": [7.2, 7.2, 7.2, 0.0, 0.0, 0.0], "HSE06": [6.7, 6.7, 6.7, 0.0, 0.0, 0.0], "PBEsol": [7.3, 7.3, 7.3, 0.0, 0.0, 0.0]}, "relaxation_volume_Å3": {"r²SCAN": 23.2, "HSE06": 22.6, "PBEsol": 23.2}, "relaxation_volume_with_the_Fermi_level_at_the_conduction_band_Å3": {"r²SCAN": 55.5, "HSE06": 57.7, "PBEsol": 53.3}}, "saddle": {"charge": 2, "net_spin_μB": 0, "structure_in_r²SCAN": {"point_group_within_0.04_Å": "3m", "in_words": "One Mg lies between the sites, with 3 Te at 2.67 Å and 3 Zn at 2.82 Å.", "nearest_atoms_Å": ["Mg 0.00 0.00 0.00", "Te 2.37 -0.87 -0.87", "Te -0.87 2.37 -0.87", "Te -0.87 -0.87 2.37", "Zn 0.79 -2.59 0.79", "Zn -2.59 0.79 0.79", "Zn 0.79 0.79 -2.59"]}, "Bader_charges_and_volumes_in_r²SCAN": "Mg +1.61 e and 7.1 Å³", "elastic_dipole_eV": {"r²SCAN": [10.6, 10.6, 10.6, -0.9, -0.9, -0.9], "HSE06": [10.2, 10.2, 10.2, -0.9, -0.9, -0.9], "PBEsol": [10.3, 10.3, 10.3, -1.0, -1.0, -1.0]}, "relaxation_volume_Å3": {"r²SCAN": 34.2, "HSE06": 34.3, "PBEsol": 32.7}, "relaxation_volume_with_the_Fermi_level_at_the_conduction_band_Å3": {"r²SCAN": 66.6, "HSE06": 69.4, "PBEsol": 62.9}}, "hop": {"largest_moves_between_its_ends": "Mg by (1.5, 1.5, 1.5) Å", "barrier_eV": {"r²SCAN": 0.61, "HSE06": 0.58, "PBEsol": 0.69}, "migration_dipole_eV": {"r²SCAN": [3.4, 3.4, 3.4, -0.9, -0.9, -0.9], "HSE06": [3.5, 3.5, 3.5, -0.9, -0.9, -0.9], "PBEsol": [3.0, 3.0, 3.0, -1.0, -1.0, -1.0]}, "migration_volume_Å3": {"r²SCAN": 11.0, "HSE06": 11.7, "PBEsol": 9.6}, "slopes_of_the_barrier": {"meV_per_%_of_biaxial_strain": {"(0 0 1), (0 1 0), (1 0 0)": {"r²SCAN": -31, "HSE06": -32, "PBEsol": -27}}, "meV_per_%_of_strain_under_uniaxial_stress": {"[1 1 0], [0 1 1], [1 0 1]": {"r²SCAN": -6, "HSE06": -7, "PBEsol": -3}, "[1 -1 0], [1 0 -1], [0 1 -1]": {"r²SCAN": -25, "HSE06": -25, "PBEsol": -23}}}, "classical_rates_with_an_assumed_prefactor_of_1e13_per_s": {"at_400_°C": {"log10_of_hops_per_s": {"r²SCAN": 8.4, "HSE06": 8.7, "PBEsol": 7.9}, "factor_at_1_GPa_of_pressure": {"r²SCAN": 0.31, "HSE06": 0.28, "PBEsol": 0.36}, "range_of_the_methods_in_decades": 0.8}}}, "agreement_of_the_methods": "Each of the defect's volumes and slopes has 3 methods. Of the 7 that aren't close to zero, they agree on every sign, and their range is a median 8% of the largest size.", "series_in_r²SCAN": {"hydrostatic_pressure": {"volume_change_%": [-1.5, 0.0, 1.5], "pressure_GPa": [0.77, 0.0, -0.72], "lowest_form": {"mean_distance_from_Mg_to_its_4_nearest_Zn_Å": [2.838, 2.85, 2.863]}, "saddle": {"mean_distance_from_Mg_to_its_3_nearest_Te_Å": [2.661, 2.668, 2.674]}, "barrier_eV": [0.663, 0.612, 0.56]}, "biaxial_strain_on_(0 0 1)_unless_another_is_named": {"strain_%": [-2.0, -1.0, 0.0, 1.0, 2.0], "stress_GPa": [-1.47, -0.71, 0.0, 0.66, 1.27], "volume_change_per_unit_strain": 0.91, "lowest_form": {"mean_distance_from_Mg_to_its_4_nearest_Zn_Å": [2.836, 2.843, 2.85, 2.858, 2.867]}, "saddle": {"mean_distance_from_Mg_to_its_3_nearest_Te_Å": [2.659, 2.664, 2.668, 2.672, 2.676]}, "barrier_eV": [0.674, 0.643, 0.612, 0.58, 0.55]}, "uniaxial_stress_along_[1 1 0]_unless_another_is_named": {"strain_%": [-1.0, 0.0, 1.0], "stress_GPa": [-0.69, 0.0, 0.66], "volume_change_per_unit_strain": 0.45, "lowest_form": {"mean_distance_from_Mg_to_its_4_nearest_Zn_Å": [2.846, 2.85, 2.854]}, "saddle": {"direction": ["[1 1 0]", null, "[1 -1 0]"], "mean_distance_from_Mg_to_its_3_nearest_Te_Å": [2.668, 2.668, 2.672]}, "barrier_eV": [0.617, 0.612, 0.587]}}, "run_times": ["r²SCAN relaxation and search for lower states of the perfect supercell, in the DFT code (256 atoms): 494 s on 32 vCPUs (AMD EPYC).", "r²SCAN relaxation and search for lower states, in the DFT code (257 atoms): 757 s on 32 vCPUs (Intel Xeon 6975P-C).", "r²SCAN relaxations and searches for lower states under strain of the perfect supercell, in the DFT code, 4 runs (256 atoms): 1,006 to 2,135 s each on 32 vCPUs (AMD EPYC 9755).", "r²SCAN relaxations and searches for lower states under strain, in the DFT code (257 atoms): 4,016 s on 32 vCPUs (Intel Xeon 6975P-C).", "r²SCAN saddle search and search for lower states, in the DFT code (257 atoms): 2,971 s on 32 vCPUs (Intel Xeon Platinum 8488C).", "r²SCAN saddle searches and searches for lower states under strain, in the DFT code (257 atoms): 5,282 s on 32 vCPUs (AMD EPYC 9755).", "HSE06 relaxation and search for lower states of the perfect supercell, in the DFT code (256 atoms): 110 s on one H100.", "HSE06 relaxation and search for lower states, in the DFT code (257 atoms): 115 s on one H100.", "HSE06 saddle search and search for lower states, in the DFT code (257 atoms): 131 s on one H100.", "PBEsol relaxation and search for lower states of the perfect supercell, in the DFT code (256 atoms): 418 s on 32 vCPUs (AMD EPYC 9755).", "PBEsol relaxation and search for lower states, in the DFT code (257 atoms): 442 s on 32 vCPUs (AMD EPYC 9755).", "PBEsol saddle search and search for lower states, in the DFT code (257 atoms): 455 s on 32 vCPUs (Intel Xeon 6975P-C)."]}